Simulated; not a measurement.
{"formula": "AgCuAl2Se4", "space_group": "I-42m", "property": "Raman spectrum", "method": {"name": "harmonic modes at Γ, from force constants, Born charges and Raman tensors by perturbation theory in r²SCAN, with Placzek's formula for a powder's areas at 532 nm and 300 K, off resonance", "program": "The DFT code, with our own scripts for the modes, their symmetries and their areas", "known_error": "In our tests on 40 insulators, half of 110 measured Raman lines were met within 1.4%, and nine in ten within 7%; the line of largest area was the one that is measured strongest in 8 of 10 crystals (whose spectra we took from memory), and no efficiency was set against a measured one."}, "notes": ["Strongest means of largest area. Widths aren't calculated, and a narrow line may stand taller.", "Only a few kinds of bond are examined in naming a mode's motion, so it may also stretch others.", "Copper's filled 3d levels lie too high in r²SCAN, which often makes the gap far too narrow, so the electrons' response may be several times too large.", "Stability away from Γ wasn't calculated.", "The remaining notes are on the crystal's structure and ground state.", "r²SCAN puts Cu's and Ag's filled d levels too high, so such a compound's gap is typically 0.6 to 1.1 eV too narrow, and can close."], "caution": "Some of these results are doubtful; see the notes after them.", "structure": {"cell": {"a": 5.595, "c": 11.775}, "sites": [["Ag", "2a", 0, 0, 0], ["Cu", "2b", 0, 0, 0.5], ["Al", "4d", 0, 0.5, 0.25], ["Se", "8i", 0.2346, 0.2346, 0.368]], "relaxed_in": "r²SCAN", "starting_structure": "a calculated one from the Alexandria database"}, "values": {"lines_allowed_by_symmetry": 14, "strongest_line_cm-1": 195, "strongest_line_percent_of_area": 62, "strongest_line_efficiency_1e-9_per_cm_per_sr": 2000, "total_efficiency_1e-9_per_cm_per_sr": 3200, "lines": [{"frequency_cm-1": 55, "symmetry": "E", "area_percent_of_strongest": 6, "kinetic_energy_and_motion": "Ag 46%, Se 41%"}, {"frequency_cm-1": 57, "symmetry": "B2", "area_percent_of_strongest": 4, "kinetic_energy_and_motion": "Ag 48%, Cu 26%, Se 25%"}, {"frequency_cm-1": 84, "symmetry": "E", "area_percent_of_strongest": "<1", "kinetic_energy_and_motion": "Cu 56%, Se 28%"}, {"frequency_cm-1": 117, "symmetry": "B1", "area_percent_of_strongest": "<1", "kinetic_energy_and_motion": "Se 72%, Al 28%"}, {"frequency_cm-1": 147, "symmetry": "B2", "area_percent_of_strongest": 2, "kinetic_energy_and_motion": "Cu 39%, Se 33%, Ag 26%"}, {"frequency_cm-1": 163, "symmetry": "E", "area_percent_of_strongest": 10, "kinetic_energy_and_motion": "Se 72%, Ag 25%"}, {"frequency_cm-1": 167, "symmetry": "A1", "area_percent_of_strongest": 1, "kinetic_energy_and_motion": "Se 100%"}, {"frequency_cm-1": 172, "symmetry": "E", "area_percent_of_strongest": 35, "kinetic_energy_and_motion": "Se 65%, Cu 31%; stretches Cu–Se"}, {"frequency_cm-1": 195, "symmetry": "A1", "area_percent_of_strongest": 100, "kinetic_energy_and_motion": "Se 100%"}, {"frequency_cm-1": 209, "symmetry": "B2", "area_percent_of_strongest": 2, "kinetic_energy_and_motion": "Se 70%, Cu 23%; stretches Cu–Se"}, {"frequency_cm-1": 308, "symmetry": "B1", "area_percent_of_strongest": "<1", "kinetic_energy_and_motion": "Al 72%, Se 28%; stretches Al–Se"}, {"frequency_cm-1": 315, "symmetry": "E", "area_percent_of_strongest": 1, "kinetic_energy_and_motion": "Al 74%, Se 26%; stretches Al–Se"}, {"frequency_cm-1": 343, "symmetry": "E", "area_percent_of_strongest": "<1", "kinetic_energy_and_motion": "Al 91%; stretches Al–Se"}, {"frequency_cm-1": 385, "symmetry": "B2", "area_percent_of_strongest": "<1", "kinetic_energy_and_motion": "Al 87%; stretches Al–Se"}], "optical_modes_by_where_symmetry_allows_them": {"Raman": "2A1 + 2B1", "Raman and infrared": "4B2 + 6E", "neither Raman nor infrared": "A2"}, "mean_electronic_permittivity": 6.61}, "ground_state": {"method": "r²SCAN", "program": "dft", "energy_above_hull_meV_per_atom": 34, "magnetic_order": "none"}, "notes_on_the_results": {"notes": ["In the vibration at 195 cm⁻¹, with the largest move of an atom taken as 0.1 Å, the first-order changes of length include +0.06 Å for Al–Se (2.42 Å long), −0.08 Å for Cu–Se (2.42 Å long) and −0.05 Å for Ag–Se (2.61 Å long).", "With a least direct gap of only 1.09 eV in r²SCAN, the Raman strengths are rough, and in our test a gap of 1.2 eV gave ZnO the wrong strongest line. They grow fast as a gap narrows, so any error in the gap shows in them, and a laser of 2.33 eV that is near the real gap, or above it, gives other strengths, by resonance.", "Polar modes are given at their transverse frequencies, with only the Raman area that is scattered within about 15 cm⁻¹ of those. Their longitudinal and oblique waves scatter at other frequencies, up to 407 cm⁻¹, and are left out of the lines, the total and the shares."]}, "run_times": {"this_property": ["r²SCAN DFPT Γ-point phonons, permittivity and Born charges with their ground state (8 atoms, 147 k-points, 8×8×8 k-mesh for the density and further k-points of its own for the field's response): 3.2 min on 4 vCPUs (Intel Xeon 6975P-C).", "r²SCAN DFPT Raman tensors and χ⁽²⁾ with their ground state (8 atoms, 4×4×4 k-mesh, 9×9×9 k-mesh for the density and further k-points of its own for the field's response): 5.4 min on 16 vCPUs (AMD EPYC).", "Together these used 99 vCPU-minutes."]}}